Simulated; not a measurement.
{"formula": "YGaS3", "space_group": "Ama2", "property": "point defect", "of": {"defect": "S vacancy", "site": ["S", "4b", 0.25, 0.0713, 0.7063]}, "method": {"name": "DD-RSH-CAM supercell at one k-point, with the atoms held where r²SCAN+rVV10 left them after a search in PBEsol, and corrected for its size", "program": "VASP 6.6.1, with our DFT code for the band gap and the permittivities, and pydefect 0.10.1 for the correction", "known_error": "Seven anion vacancies' levels were 0.2 eV from measured ones on average."}, "notes": ["Charges from +2 to −2 were calculated, in a supercell of 50 atoms whose images lie 10.0 Å apart. There, at one mean-value k-point, away from Γ, VASP relaxed 13 defect structures with PBEsol, and then, with r²SCAN+rVV10, the best at each charge that the defect held. A relaxation stops, often at its first step in the second functional, once it is predicted to gain under 4 meV more in the first or 8 meV in the second, and that gain is counted. One that runs out of steps may have up to 50 meV left. The size correction (after Kumagai and Oba) uses a static permittivity of 5.8 to 11.4 by axis. Of three sites it is on the one that is lowest at a charge of +2, by 0.82 and 0.84 eV in PBEsol. Its other charges were started only there, and on another site its levels may differ.", "The remaining notes are on the crystal's structure and ground state.", "The gap in r²SCAN+rVV10 is typically 20 to 30% too narrow, by our tests."], "caution": "Some of these results are doubtful; see the notes after them.", "structure": {"cell": {"a": 3.861, "b": 20.722, "c": 6.328}, "sites": [["Y", "4b", 0.25, 0.1698, 0], ["Ga", "4b", 0.25, 0.3834, 0.0646], ["S", "4b", 0.25, 0.0713, 0.7063], ["S", "4b", 0.25, 0.2822, 0.2301], ["S", "4b", 0.25, 0.39, 0.7133]], "relaxed_in": "r²SCAN+rVV10", "starting_structure": "a calculated one from the Alexandria database"}, "values": {"host_band_gap_eV": 3.56, "stable_charges": [2, 0, -1, -2], "transition_levels": [{"charges": "+2/0", "above_valence_band_eV": 2.31, "below_conduction_band_eV": 1.25}, {"charges": "0/-1", "above_valence_band_eV": 2.83, "below_conduction_band_eV": 0.73}, {"charges": "-1/-2", "above_valence_band_eV": 2.92, "below_conduction_band_eV": 0.63}]}, "ground_state": {"method": "r²SCAN+rVV10", "program": "our DFT code", "energy_above_hull_meV_per_atom": 63, "magnetic_order": "none"}, "notes_on_the_results": {"notes": ["VASP then ran DD-RSH-CAM on five of the defect's structures and on the perfect cell, with the atoms held. Those are the states that were stable in r²SCAN or might become so, and the hybrid hasn't tested any other charge. The valence-band top is the perfect cell's highest level, moved by r²SCAN's step from its k-point to the true top, and the gap of 3.6 eV is DD-RSH-CAM's by our DFT code. DD-RSH-CAM's share of exact exchange falls from 100% at short range to 20% at long range, which is the inverse of the crystal's electronic permittivity, and is half way between at 0.4 Å.", "As the Fermi level rises through the gap, the defect's charge goes from +2 to 0, then −1, then −2. (+2/0) lies 2.31 eV above the valence-band top and 1.25 eV below the conduction-band bottom. It takes more than one electron at once (negative U), and there the charge +1 lies 0.14 eV higher. (0/−1) lies 2.83 eV above the valence-band top and 0.73 eV below the conduction-band bottom. (−1/−2) lies 2.92 eV above the valence-band top and 0.63 eV below the conduction-band bottom.", "Counting from the valence-band top, the study from r²SCAN+rVV10's energies, in HSE06's gap of 2.8 eV, has (+2/0) at 1.74 eV; (0/−1) at 2.21 eV; (−1/−2) at 2.36 eV. That puts (+2/0) 1.10 eV, (0/−1) 0.63 eV and (−1/−2) 0.48 eV below HSE06's conduction-band bottom.", "At a charge of +2, its 2 nearest Ga (at first 2.33 Å away) move about 0.75 Å outwards, and its nearest Y (at first 2.76 Å away) moves about 0.25 Å outwards. At a charge of 0, its 2 nearest Ga (at first 2.33 Å away) move about 0.25 Å inwards, and its nearest Y (at first 2.76 Å away) moves about 0.15 Å outwards. At a charge of −1, with one unpaired electron and 51% of the atoms' spin on two Ga, its 2 nearest Ga (at first 2.33 Å away) move about 0.3 Å inwards, and its nearest Y (at first 2.76 Å away) moves about 0.1 Å inwards. At a charge of −2, its 2 nearest Ga (at first 2.33 Å away) move about 0.35 Å inwards, and its nearest Y (at first 2.76 Å away) moves about 0.3 Å inwards.", "The charge −1 is stable by only 0.04 eV, which is within this method's error, so it may not be stable at all."]}, "run_times": {"this_property": ["Our DFT code, r²SCAN DFPT permittivity and Born charges with their ground state (10 atoms, 60 k-points, further k-points of its own for the field's response): 20 s on 16 vCPUs (AMD EPYC).", "Our DFT code, RPA@r²SCAN dielectric matrix at one q-point with its ground state (10 atoms, 6 k-points, 1,056 empty bands, 150 eV screening cutoff): 61 s on 16 vCPUs (Intel Xeon).", "Our DFT code, DD-RSH-CAM single point (10 atoms, 36 k-points): 45 s on 16 vCPUs (Intel Xeon).", "Our DFT code, DD-RSH-CAM's screened stand-in single point with band energies (10 atoms, 36 k-points, bands at 1 k-point): 53 s on 16 vCPUs (Intel Xeon).", "Our DFT code, r²SCAN single point, 2 runs (10 atoms): 8 s (36 k-points) and 15 s (144 k-points) on 4 vCPUs (AMD EPYC).", "Our DFT code, r²SCAN single point with band energies, 2 runs (10 atoms, 36 k-points): 12 s (bands at 9 k-points) and 25 s (bands at 61 k-points) on 4 vCPUs (AMD EPYC).", "Our DFT code, HSE06 single point with band energies (10 atoms, 36 k-points, bands at 1 k-point): 29 s on 16 vCPUs (AMD EPYC).", "Our DFT code, r²SCAN single point with band energies (10 atoms, 72 k-points, bands at 4 k-points): 17 s on 4 vCPUs (Intel Xeon).", "Our DFT code, r²SCAN DFPT Γ-point phonons, permittivity and Born charges with their ground state (10 atoms, 60 k-points, further k-points of its own for the field's response): 22 s on 16 vCPUs (AMD EPYC).", "pydefect, finite-size charge corrections, 19 runs: 2 to 3 s each on 4 vCPUs, summing to 40 s.", "Its runs, timed or not, include those on the perfect crystal, and the semilocal search for the defect's structures."]}}